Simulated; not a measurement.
{"material": "amorphous Ga₂₂Te₅₃S₂₅", "nominal_atomic_percent": {"Ga": 22.0, "S": 25.0, "Te": 53.0}, "how_its_cells_were_made": "A learned potential (a NEP) cooled 6 melts of about 100 atoms (starting temperature 1200 K) at 0.7 K/ps, under 0.3 GPa, and another, PET-MAD, annealed them. VASP, in r²SCAN+rVV10 without spin, then relaxed each glass's atoms and volume at 0 K. The melts were cooled under a load, which was chosen to bring six trial glasses near their measured densities. So fast a quench leaves more disorder than a real glass has, and the composition may really crystallise or unmix.", "caution": "Some of these results are doubtful; see the notes after them.", "cell": "Number 2 of 6. One cell's values scatter about the glass's.", "atoms_in_the_cell": {"Ga": 22, "S": 25, "Te": 53}, "structure": {"method": "A learned potential's quench, last relaxed in r²SCAN+rVV10 by our DFT code.", "cubic_cell_side_angstrom": 14.653, "positions_angstrom": {"Ga": [[0.05, 4.37, 8.61], [10.09, 1.35, 13.74], [1.03, 12.93, 13.02], [7.37, 10.44, 0.46], [4.16, 5.97, 6.62], [0.14, 7.11, 5.8], [2.99, 2.39, 7.37], [1.44, 11.68, 2.29], [2.21, 7.24, 9.67], [6.16, 2.41, 5.82], [14.07, 9.73, 3.7], [8.76, 3.32, 3.48], [8.84, 14.57, 10.52], [3.45, 8.47, 3.87], [11.61, 5.11, 4.61], [8.05, 0.67, 1.94], [3.51, 4.45, 10.23], [6.87, 13.86, 13.31], [4.03, 11.96, 14.37], [2.74, 10.71, 10.95], [6.24, 10.65, 11.59], [4.79, 11.65, 3.09]], "S": [[4.17, 6.35, 8.88], [7.95, 3.67, 5.54], [1.31, 5.25, 10.4], [7.65, 11.59, 13.14], [13.96, 9.2, 5.84], [2.99, 12.99, 3.13], [13.72, 6.02, 7.44], [4.18, 3.8, 5.97], [8.7, 14.35, 14.64], [0.81, 2.86, 7.13], [2.46, 7.05, 5.5], [6.13, 6.78, 5.86], [3.7, 2.37, 9.5], [0.64, 11.32, 11.44], [9.88, 1.33, 3.09], [10.51, 1.02, 11.58], [1.56, 9.4, 2.81], [6.76, 0.12, 11.32], [4.37, 11.87, 12.1], [4.74, 10.11, 4.75], [1.82, 11.48, 14.63], [0.77, 8.8, 8.95], [10.08, 5.11, 2.96], [3.62, 11.13, 8.94], [5.1, 10.47, 1.08]], "Te": [[12.25, 0.63, 0.47], [3.0, 8.28, 12.04], [12.61, 7.96, 2.22], [11.33, 5.31, 13.77], [6.6, 2.81, 1.9], [9.59, 9.48, 3.79], [7.83, 7.84, 9.28], [1.09, 2.81, 4.17], [9.58, 12.15, 9.7], [11.85, 2.96, 6.07], [11.8, 6.44, 9.65], [10.13, 7.01, 5.81], [13.94, 12.99, 9.52], [13.97, 5.8, 3.5], [7.74, 5.26, 8.32], [8.91, 11.71, 2.16], [4.72, 14.42, 0.12], [12.61, 13.44, 6.06], [4.33, 6.72, 2.13], [2.75, 0.16, 12.41], [9.81, 6.39, 11.68], [10.01, 13.57, 5.17], [6.4, 8.86, 7.05], [12.4, 0.37, 8.29], [1.46, 5.49, 14.6], [13.17, 1.77, 4.04], [6.22, 0.54, 7.59], [5.78, 8.09, 11.93], [8.89, 1.45, 8.33], [6.95, 11.44, 9.19], [8.92, 3.59, 10.25], [12.79, 3.35, 10.12], [8.19, 7.99, 0.28], [6.99, 7.16, 2.62], [5.04, 4.67, 12.31], [4.87, 1.16, 3.88], [6.81, 13.48, 3.52], [9.48, 11.02, 6.12], [13.48, 7.76, 12.42], [11.6, 9.87, 11.71], [1.28, 0.29, 9.79], [0.1, 2.04, 11.72], [14.16, 3.44, 0.1], [3.47, 0.03, 6.32], [13.59, 12.1, 2.8], [1.22, 1.75, 1.57], [14.42, 8.64, 0.14], [10.89, 8.55, 8.0], [9.16, 3.69, 14.39], [1.89, 10.29, 7.43], [13.14, 13.84, 12.92], [11.76, 11.47, 13.85], [3.41, 3.53, 14.17]]}}, "density": {"method": "The volume that VASP's r²SCAN+rVV10 gave after the learned potential's quench.", "known_error": "It was about 4% under the measured density in 32 chalcogenide glasses and films.", "g_per_cm3": 4.8}, "thermal_conductivity": {"method": "Calculated by the harmonic theory of Allen and Feldman, in r²SCAN+rVV10 without spin, by our plane-wave PAW DFT code. That relaxed the cell's atoms again at its volume, to 0.003 eV/Å, and found its force constants by perturbation theory, at 420 eV and Γ. They were interpolated to 4×4×4 wavevectors. The long-ranged forces of the Born charges are left out in this cell, where the filled and empty levels at that k-point, which may be a defect's, lie within 0.5 eV, and the levels there are smeared by 0.05 eV. A mode's diffusivity sums its couplings to the others by the heat flux, and we gave that sum's delta function a Gaussian's standard deviation of 0.38 meV, which is four spacings of the lower half of the modes. The modes have Bose–Einstein statistics, and the structure is frozen at every temperature. Anharmonicity, the long free paths of sound waves, any electrons' heat and a film's interfaces are left out.", "known_error": "It usually reads low, and it failed its check on changes. For about 35 chalcogenide glasses and films at room temperature, it gave a median of about 0.75 of the measured value, and 0.6 to 1.15 for eight in ten. Most bulk selenides read about 0.7, as did Ge₂Sb₂Te₅, the best-measured film, while one laboratory's films and two Te-rich glasses mostly read high. It followed the changes among bulk Ge–Ga–Se glasses, but among like tellurides it did worse than assuming none. Other temperatures are unchecked, and many such glasses soften or crystallise below 600 K.", "at_300_k_w_per_m_k": 0.133, "along_x_y_and_z_at_300_k_w_per_m_k": [0.118, 0.139, 0.142], "by_temperature_w_per_m_k": {"100 K": 0.122, "150 K": 0.128, "200 K": 0.131, "250 K": 0.132, "300 K": 0.133, "400 K": 0.134, "500 K": 0.134, "600 K": 0.134}}, "notes_on_the_results": {"caution": ["Some or all of this glass's cells have partly unmixed, into domains about as wide as a cell. So the values can depend on the cell's size, and needn't be a uniform glass's. "]}, "run_times": ["r²SCAN+rVV10 relaxation, perturbation theory and Allen–Feldman sums in our DFT code (100 atoms): 2,871 s on 16 vCPUs (AMD EPYC)."]}